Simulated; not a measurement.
{"material": "monolayer WS₂ on PdTe₂", "family": "contacts to monolayer semiconductors", "design": {"channel": "WS2", "contact": "PdTe2", "face": null}, "system": "monolayer WS₂ on PdTe₂", "channel": "WS₂", "contact": "PdTe₂", "contact_structure": "1T", "contact_face": "(0001)", "method": "One unstrained sheet on a slab of the contact, relaxed in r²SCAN+rVV10 by our DFT code, with 0.1 eV of Gaussian smearing, from a structure that the learned potential PET-MAD had chosen and relaxed. The free sheet's HSE06 band edges, with spin–orbit shifts from r²SCAN in VASP, are placed by the electrostatic potential at the sheet's innermost atoms. The values are the cells' weighted mean.", "check_against_measurements": {"summary": "Against published spectra of 18 monolayers on clean conductors (such as those of Bruix et al.), hole barriers were 0.20 eV off (root mean square, and 0.64 at worst), and the change from one channel to another 0.13 eV off, while three monolayer transistors' electron barriers (Xing et al. and Liu et al.) were 0.16 to 0.63 eV under the calculated ones. The change from one contact to another is much less sure: in those spectra it was 0.23 eV off, no better than predicting no change (0.20), and in devices, mostly of thicker flakes that were calculated as one sheet, it was 0.34 eV off against 0.42, a gain that rests on one laboratory's series, with only 5 of 14 large calculated changes measured at half their size or more. One more measured contact gave no result, as its relaxation didn't settle. A later comparison, with one spectrum each of MoSSe, WSSe, PtTe₂, phosphorene, arsenene and PbI₂ (such as that of Sakano et al.), was worse: their hole barriers were 0.38 eV off (0.73 for phosphorene), and a change of channel 0.41 eV, against 0.73 for predicting none. Beyond those, only the dichalcogenides of Mo and W, PtSe₂, InSe and GaSe were compared. The other properties, the metallic compounds and most of the other contacts weren't.", "properties": {"electron barrier": {"bar": "missed, with an error of 0.23 eV in a change of contact in spectra, against 0.20 for predicting no change, though it met the bar in devices and, over all the spectra, for a change of channel", "least_change_taken_as_resolved": "0.45 eV"}, "hole barrier": {"bar": "missed, with an error of 0.23 eV in a change of contact in spectra, against 0.20 for predicting no change, though it met the bar in devices and, over all the spectra, for a change of channel", "least_change_taken_as_resolved": "0.45 eV"}}, "failed": {"a barrier's change between two contacts, against spectra": "an error in a change of 0.23 eV, against a bar of 0.40 and 0.20 for predicting no change, though it beat that against devices"}}, "limits": "This is an ideal, clean and static contact to an undoped sheet, unlike a metal that is evaporated straight onto one. The free sheet's edges are moved rigidly, which leaves out the contact's screening of the gap and the mixing of their states. Barriers read from transistors can be far lower. Only pure Fe, Co and Ni have spin, and no charge density wave is looked for, though a contact's free top layer can relax into one. The sheet can shift one thin slab's work function by up to about 0.3 eV.", "definitions": "The electron barrier is the sheet's conduction edge less the Fermi level, and the hole barrier the Fermi level less its valence edge. The spacing is between the two facing planes of atoms. The work of separation parts the two without letting either relax.", "free_sheet": {"structure": "2H", "lattice_A": [3.17, 3.17], "ionisation_energy_eV": 5.89, "electron_affinity_eV": 3.823}, "values": {"electron_barrier_eV": 0.961, "hole_barrier_eV": 1.106, "work_function_of_slab_underside_eV": 4.794, "vacuum_level_change_on_adding_sheet_eV": 0.003, "rigid_work_of_separation_J_per_m2": 0.28, "spacing_between_outer_planes_A": 3.469}, "cells": [{"contact_thickness": "2 layers", "contact_strains": [0.0247, 0.0247], "area_A2": 104.4, "weight": 0.177, "values": {"electron_barrier_eV": 0.935, "hole_barrier_eV": 1.131, "work_function_of_slab_underside_eV": 4.794, "vacuum_level_change_on_adding_sheet_eV": -0.024, "rigid_work_of_separation_J_per_m2": 0.277, "spacing_between_outer_planes_A": 3.444}, "largest_force_eV_per_A": 0.025, "structure_from_learned_potential": {"cell_A": [[0.0, 10.98, 0.0], [-9.509, -5.49, 0.0], [0.0, 0.0, 28.255]], "symbols": ["W", "S", "S", "W", "S", "S", "W", "S", "S", "W", "S", "S", "W", "S", "S", "W", "S", "S", "W", "S", "S", "W", "S", "S", "W", "S", "S", "W", "S", "S", "W", "S", "S", "W", "S", "S", "Te", "Te", "Te", "Te", "Te", "Te", "Te", "Pd", "Pd", "Pd", "Pd", "Pd", "Pd", "Pd", "Te", "Te", "Te", "Te", "Te", "Te", "Te", "Te", "Te", "Te", "Te", "Te", "Te", "Te", "Pd", "Pd", "Pd", "Pd", "Pd", "Pd", "Pd", "Te", "Te", "Te", "Te", "Te", "Te", "Te"], "positions_A": [[-8.069, -2.38, 19.669], [-8.066, -0.548, 21.229], [-8.07, -0.552, 18.1], [-4.902, -2.379, 19.689], [-4.9, -0.54, 21.236], [-4.899, -0.561, 18.11], [-6.484, 0.365, 19.664], [-6.485, 2.192, 21.231], [-6.473, 2.199, 18.103], [-8.066, 3.109, 19.667], [-8.076, 4.936, 21.236], [-8.056, 4.94, 18.11], [-3.314, 0.366, 19.666], [-3.309, 2.193, 21.234], [-3.309, 2.202, 18.108], [-4.895, 3.108, 19.678], [-4.9, 4.934, 21.255], [-4.888, 4.946, 18.137], [-6.483, 5.852, 19.689], [-6.491, 7.688, 21.247], [-6.476, 7.673, 18.125], [-0.144, 0.364, 19.663], [-0.143, 2.193, 21.229], [-0.142, 2.195, 18.1], [-1.726, 3.112, 19.67], [-1.718, 4.937, 21.245], [-1.736, 4.952, 18.122], [-3.312, 5.857, 19.7], [-3.311, 7.693, 21.255], [-3.321, 7.68, 18.137], [-0.143, 5.858, 19.671], [-0.14, 7.687, 21.234], [-0.15, 7.689, 18.108], [-1.729, 8.603, 19.678], [-1.728, 10.437, 21.231], [-1.732, 10.425, 18.103], [-0.0, -0.001, 14.762], [-1.338, 3.898, 14.758], [-4.071, 0.78, 14.763], [-6.796, -2.326, 14.751], [-2.676, 7.853, 14.745], [-5.455, 4.683, 14.745], [-8.14, 1.562, 14.745], [-1.805, 1.561, 13.446], [-3.159, 5.482, 13.466], [-5.878, 2.341, 13.432], [-8.599, -0.785, 13.43], [-4.516, -1.569, 13.448], [-7.243, 6.277, 13.454], [-0.433, 8.629, 13.431], [-2.254, -0.788, 12.14], [-3.609, 3.135, 12.148], [-6.328, -0.012, 12.136], [-9.053, -3.141, 12.143], [-4.969, 7.052, 12.159], [-7.676, 3.929, 12.138], [-0.906, 6.276, 12.142], [0.0, 0.0, 9.616], [-1.358, 3.921, 9.616], [-4.075, 0.784, 9.616], [-6.792, -2.353, 9.616], [-2.717, 7.843, 9.616], [-5.434, 4.706, 9.616], [-8.15, 1.568, 9.616], [-1.811, 1.568, 8.318], [-3.17, 5.49, 8.318], [-5.886, 2.353, 8.318], [-8.603, -0.784, 8.318], [-4.528, -1.568, 8.318], [-7.245, 6.274, 8.318], [-0.453, 8.627, 8.318], [-2.264, -0.784, 7.0], [-3.622, 3.137, 7.0], [-6.339, 0.0, 7.0], [-9.056, -3.137, 7.0], [-4.981, 7.058, 7.0], [-7.698, 3.921, 7.0], [-0.906, 6.274, 7.0]]}, "structure_after_dft": {"cell_A": [[0.0, 10.98, 0.0], [-9.509, -5.49, 0.0], [0.0, 0.0, 28.255]], "symbols": ["W", "S", "S", "W", "S", "S", "W", "S", "S", "W", "S", "S", "W", "S", "S", "W", "S", "S", "W", "S", "S", "W", "S", "S", "W", "S", "S", "W", "S", "S", "W", "S", "S", "W", "S", "S", "Te", "Te", "Te", "Te", "Te", "Te", "Te", "Pd", "Pd", "Pd", "Pd", "Pd", "Pd", "Pd", "Te", "Te", "Te", "Te", "Te", "Te", "Te", "Te", "Te", "Te", "Te", "Te", "Te", "Te", "Pd", "Pd", "Pd", "Pd", "Pd", "Pd", "Pd", "Te", "Te", "Te", "Te", "Te", "Te", "Te"], "positions_A": [[-8.067, -2.38, 19.686], [-8.064, -0.548, 21.245], [-8.07, -0.551, 18.115], [-4.901, -2.379, 19.709], [-4.9, -0.538, 21.252], [-4.9, -0.562, 18.124], [-6.483, 0.366, 19.68], [-6.485, 2.192, 21.248], [-6.473, 2.201, 18.118], [-8.066, 3.11, 19.683], [-8.077, 4.934, 21.253], [-8.054, 4.942, 18.125], [-3.314, 0.368, 19.682], [-3.306, 2.193, 21.251], [-3.311, 2.205, 18.123], [-4.894, 3.11, 19.697], [-4.899, 4.932, 21.277], [-4.886, 4.949, 18.159], [-6.481, 5.852, 19.71], [-6.491, 7.688, 21.266], [-6.474, 7.672, 18.144], [-0.143, 0.365, 19.679], [-0.142, 2.192, 21.245], [-0.142, 2.198, 18.115], [-1.724, 3.113, 19.688], [-1.714, 4.936, 21.264], [-1.739, 4.955, 18.141], [-3.311, 5.858, 19.724], [-3.31, 7.696, 21.276], [-3.324, 7.679, 18.158], [-0.142, 5.858, 19.688], [-0.139, 7.688, 21.25], [-0.152, 7.69, 18.122], [-1.73, 8.603, 19.696], [-1.728, 10.438, 21.247], [-1.733, 10.426, 18.117], [-0.002, 0.008, 14.693], [-1.353, 3.901, 14.686], [-4.071, 0.78, 14.692], [-6.799, -2.329, 14.686], [-2.687, 7.848, 14.677], [-5.454, 4.695, 14.674], [-8.143, 1.565, 14.694], [-1.81, 1.563, 13.37], [-3.167, 5.485, 13.385], [-5.886, 2.346, 13.368], [-8.604, -0.782, 13.368], [-4.522, -1.567, 13.378], [-7.25, 6.281, 13.377], [-0.441, 8.631, 13.37], [-2.258, -0.788, 12.076], [-3.62, 3.133, 12.079], [-6.338, -0.006, 12.077], [-9.06, -3.135, 12.074], [-4.979, 7.058, 12.087], [-7.689, 3.926, 12.075], [-0.906, 6.278, 12.08], [0.0, 0.0, 9.653], [-1.358, 3.921, 9.653], [-4.075, 0.784, 9.653], [-6.792, -2.353, 9.653], [-2.717, 7.843, 9.653], [-5.434, 4.706, 9.653], [-8.15, 1.568, 9.653], [-1.811, 1.568, 8.356], [-3.17, 5.49, 8.356], [-5.886, 2.353, 8.356], [-8.603, -0.784, 8.356], [-4.528, -1.568, 8.356], [-7.245, 6.274, 8.356], [-0.453, 8.627, 8.356], [-2.264, -0.784, 7.038], [-3.622, 3.137, 7.038], [-6.339, 0.0, 7.038], [-9.056, -3.137, 7.038], [-4.981, 7.058, 7.038], [-7.698, 3.921, 7.038], [-0.906, 6.274, 7.038]]}}, {"contact_thickness": "2 layers", "contact_strains": [-0.0053, -0.0053], "area_A2": 182.7, "weight": 0.823, "values": {"electron_barrier_eV": 0.966, "hole_barrier_eV": 1.1, "work_function_of_slab_underside_eV": 4.793, "vacuum_level_change_on_adding_sheet_eV": 0.008, "rigid_work_of_separation_J_per_m2": 0.281, "spacing_between_outer_planes_A": 3.475}, "largest_force_eV_per_A": 0.007, "structure_from_learned_potential": {"cell_A": [[-4.754, 13.725, 0.0], [-9.509, -10.98, 0.0], [0.0, 0.0, 28.735]], "symbols": ["W", "S", "S", "W", "S", "S", "W", "S", "S", "W", "S", "S", "W", "S", "S", "W", "S", "S", "W", "S", "S", "W", "S", "S", "W", "S", "S", "W", "S", "S", "W", "S", "S", "W", "S", "S", "W", "S", "S", "W", "S", "S", "W", "S", "S", "W", "S", "S", "W", "S", "S", "W", "S", "S", "W", "S", "S", "W", "S", "S", "W", "S", "S", "Te", "Te", "Te", "Te", "Te", "Te", "Te", "Te", "Te", "Te", "Te", "Te", "Te", "Pd", "Pd", "Pd", "Pd", "Pd", "Pd", "Pd", "Pd", "Pd", "Pd", "Pd", "Pd", "Pd", "Te", "Te", "Te", "Te", "Te", "Te", "Te", "Te", "Te", "Te", "Te", "Te", "Te", "Te", "Te", "Te", "Te", "Te", "Te", "Te", "Te", "Te", "Te", "Te", "Te", "Te", "Pd", "Pd", "Pd", "Pd", "Pd", "Pd", "Pd", "Pd", "Pd", "Pd", "Pd", "Pd", "Pd", "Te", "Te", "Te", "Te", "Te", "Te", "Te", "Te", "Te", "Te", "Te", "Te", "Te"], "positions_A": [[-17.182, -2.332, 20.101], [-17.16, -0.515, 21.687], [-17.206, -0.488, 18.563], [-18.766, 0.413, 20.162], [-18.748, 2.247, 21.725], [-18.783, 2.236, 18.606], [-20.348, 3.158, 20.175], [-20.345, 5.013, 21.703], [-20.348, 4.958, 18.581], [-21.932, 5.903, 20.121], [-21.931, 7.748, 21.658], [-21.934, 7.716, 18.532], [-15.597, 0.412, 20.105], [-15.577, 2.243, 21.669], [-15.616, 2.241, 18.544], [-17.18, 3.157, 20.132], [-17.169, 5.001, 21.675], [-17.191, 4.97, 18.55], [-18.763, 5.902, 20.114], [-18.764, 7.747, 21.653], [-18.761, 7.716, 18.525], [-20.349, 8.648, 20.081], [-20.342, 10.475, 21.646], [-20.358, 10.482, 18.518], [-14.011, 3.158, 20.084], [-14.008, 4.988, 21.645], [-14.013, 4.989, 18.517], [-15.595, 5.903, 20.089], [-15.605, 7.731, 21.655], [-15.583, 7.739, 18.529], [-17.179, 8.65, 20.083], [-17.193, 10.474, 21.652], [-17.162, 10.487, 18.524], [-18.765, 11.393, 20.078], [-18.761, 13.216, 21.652], [-18.768, 13.232, 18.526], [-12.427, 5.904, 20.084], [-12.433, 7.718, 21.671], [-12.42, 7.755, 18.546], [-14.011, 8.651, 20.113], [-14.031, 10.467, 21.7], [-13.986, 10.498, 18.578], [-15.594, 11.396, 20.116], [-15.614, 13.225, 21.683], [-15.568, 13.226, 18.559], [-17.179, 14.139, 20.094], [-17.183, 15.973, 21.65], [-17.173, 15.964, 18.523], [-9.256, 5.904, 20.09], [-9.248, 7.722, 21.669], [-9.269, 7.748, 18.544], [-10.843, 8.649, 20.129], [-10.839, 10.462, 21.723], [-10.846, 10.499, 18.604], [-12.426, 11.395, 20.172], [-12.435, 13.23, 21.734], [-12.41, 13.218, 18.615], [-14.009, 14.14, 20.147], [-14.021, 15.987, 21.684], [-13.992, 15.949, 18.561], [-15.594, 16.884, 20.093], [-15.598, 18.716, 21.648], [-15.59, 18.712, 18.521], [0.017, 0.012, 15.136], [-2.176, 3.386, 15.153], [-3.992, -0.194, 15.15], [-5.837, -3.828, 15.151], [-7.673, -7.41, 15.137], [-4.386, 6.758, 15.162], [-6.215, 3.19, 15.154], [-8.064, -0.416, 15.151], [-9.883, -4.031, 15.154], [-6.56, 10.131, 15.155], [-8.405, 6.536, 15.158], [-10.257, 2.967, 15.139], [-12.084, -0.629, 15.158], [-2.062, 1.064, 13.757], [-4.258, 4.438, 13.773], [-6.091, 0.848, 13.787], [-7.92, -2.75, 13.785], [-9.744, -6.336, 13.759], [-6.455, 7.809, 13.774], [-8.285, 4.222, 13.765], [-10.124, 0.633, 13.767], [-11.946, -2.955, 13.776], [-3.891, -2.534, 13.783], [-5.718, -6.132, 13.762], [-12.308, 4.011, 13.733], [-4.63, 11.404, 13.76], [-1.953, -1.263, 12.406], [-4.146, 2.114, 12.412], [-5.969, -1.476, 12.427], [-7.79, -5.062, 12.408], [-9.628, -8.65, 12.383], [-6.332, 5.488, 12.412], [-8.162, 1.894, 12.413], [-9.988, -1.692, 12.417], [-2.309, 5.706, 12.41], [-8.526, 8.873, 12.414], [-10.349, 5.278, 12.388], [-12.188, 1.683, 12.388], [-4.507, 9.079, 12.411], [0.0, 0.0, 9.752], [-2.194, 3.378, 9.752], [-4.023, -0.211, 9.752], [-5.852, -3.801, 9.752], [-7.68, -7.39, 9.752], [-4.389, 6.757, 9.752], [-6.217, 3.167, 9.752], [-8.046, -0.422, 9.752], [-9.874, -4.012, 9.752], [-6.583, 10.135, 9.752], [-8.412, 6.546, 9.752], [-10.24, 2.956, 9.752], [-12.069, -0.633, 9.752], [-2.072, 1.056, 8.392], [-4.267, 4.434, 8.392], [-6.095, 0.845, 8.392], [-7.924, -2.745, 8.392], [-9.752, -6.334, 8.392], [-6.461, 7.812, 8.392], [-8.29, 4.223, 8.392], [-10.118, 0.633, 8.392], [-11.947, -2.956, 8.392], [-3.901, -2.534, 8.392], [-5.73, -6.123, 8.392], [-12.312, 4.012, 8.392], [-4.632, 11.402, 8.392], [-1.95, -1.267, 7.0], [-4.145, 2.112, 7.0], [-5.973, -1.478, 7.0], [-7.802, -5.068, 7.0], [-9.63, -8.657, 7.0], [-6.339, 5.49, 7.0], [-8.168, 1.9, 7.0], [-9.996, -1.689, 7.0], [-2.316, 5.701, 7.0], [-8.533, 8.868, 7.0], [-10.362, 5.279, 7.0], [-12.191, 1.689, 7.0], [-4.51, 9.079, 7.0]]}, "structure_after_dft": {"cell_A": [[-4.754, 13.725, 0.0], [-9.509, -10.98, 0.0], [0.0, 0.0, 28.735]], "symbols": ["W", "S", "S", "W", "S", "S", "W", "S", "S", "W", "S", "S", "W", "S", "S", "W", "S", "S", "W", "S", "S", "W", "S", "S", "W", "S", "S", "W", "S", "S", "W", "S", "S", "W", "S", "S", "W", "S", "S", "W", "S", "S", "W", "S", "S", "W", "S", "S", "W", "S", "S", "W", "S", "S", "W", "S", "S", "W", "S", "S", "W", "S", "S", "Te", "Te", "Te", "Te", "Te", "Te", "Te", "Te", "Te", "Te", "Te", "Te", "Te", "Pd", "Pd", "Pd", "Pd", "Pd", "Pd", "Pd", "Pd", "Pd", "Pd", "Pd", "Pd", "Pd", "Te", "Te", "Te", "Te", "Te", "Te", "Te", "Te", "Te", "Te", "Te", "Te", "Te", "Te", "Te", "Te", "Te", "Te", "Te", "Te", "Te", "Te", "Te", "Te", "Te", "Te", "Pd", "Pd", "Pd", "Pd", "Pd", "Pd", "Pd", "Pd", "Pd", "Pd", "Pd", "Pd", "Pd", "Te", "Te", "Te", "Te", "Te", "Te", "Te", "Te", "Te", "Te", "Te", "Te", "Te"], "positions_A": [[-17.181, -2.33, 20.097], [-17.159, -0.515, 21.682], [-17.208, -0.486, 18.558], [-18.766, 0.414, 20.158], [-18.747, 2.248, 21.721], [-18.785, 2.236, 18.601], [-20.347, 3.159, 20.17], [-20.345, 5.014, 21.697], [-20.348, 4.958, 18.574], [-21.93, 5.904, 20.114], [-21.931, 7.749, 21.652], [-21.933, 7.719, 18.524], [-15.596, 0.413, 20.1], [-15.575, 2.243, 21.663], [-15.617, 2.241, 18.537], [-17.18, 3.157, 20.127], [-17.168, 5.001, 21.669], [-17.192, 4.97, 18.543], [-18.763, 5.903, 20.109], [-18.763, 7.748, 21.648], [-18.763, 7.718, 18.519], [-20.348, 8.649, 20.077], [-20.341, 10.476, 21.642], [-20.359, 10.484, 18.512], [-14.01, 3.158, 20.078], [-14.007, 4.988, 21.639], [-14.014, 4.99, 18.51], [-15.595, 5.904, 20.084], [-15.604, 7.731, 21.649], [-15.585, 7.74, 18.521], [-17.179, 8.65, 20.078], [-17.192, 10.475, 21.647], [-17.163, 10.488, 18.519], [-18.764, 11.395, 20.074], [-18.759, 13.218, 21.647], [-18.768, 13.232, 18.518], [-12.426, 5.906, 20.078], [-12.433, 7.719, 21.664], [-12.421, 7.758, 18.538], [-14.011, 8.653, 20.106], [-14.032, 10.467, 21.693], [-13.986, 10.501, 18.57], [-15.594, 11.397, 20.11], [-15.613, 13.226, 21.675], [-15.567, 13.227, 18.55], [-17.177, 14.14, 20.087], [-17.181, 15.973, 21.643], [-17.173, 15.965, 18.515], [-9.255, 5.906, 20.083], [-9.248, 7.723, 21.663], [-9.269, 7.752, 18.536], [-10.842, 8.652, 20.123], [-10.839, 10.462, 21.718], [-10.847, 10.502, 18.598], [-12.426, 11.397, 20.167], [-12.436, 13.231, 21.729], [-12.409, 13.219, 18.61], [-14.007, 14.141, 20.14], [-14.02, 15.989, 21.676], [-13.991, 15.95, 18.552], [-15.592, 16.885, 20.085], [-15.597, 18.717, 21.641], [-15.591, 18.715, 18.513], [0.012, 0.009, 15.067], [-2.181, 3.386, 15.072], [-4.001, -0.2, 15.06], [-5.841, -3.823, 15.061], [-7.677, -7.404, 15.066], [-4.387, 6.758, 15.085], [-6.218, 3.187, 15.07], [-8.06, -0.418, 15.058], [-9.882, -4.028, 15.07], [-6.566, 10.131, 15.074], [-8.408, 6.539, 15.075], [-10.254, 2.966, 15.066], [-12.082, -0.63, 15.074], [-2.063, 1.062, 13.678], [-4.261, 4.44, 13.688], [-6.092, 0.851, 13.692], [-7.924, -2.75, 13.691], [-9.748, -6.337, 13.677], [-6.456, 7.81, 13.688], [-8.29, 4.225, 13.681], [-10.126, 0.636, 13.682], [-11.949, -2.956, 13.689], [-3.892, -2.536, 13.689], [-5.724, -6.132, 13.678], [-12.311, 4.012, 13.667], [-4.631, 11.404, 13.68], [-1.948, -1.264, 12.332], [-4.141, 2.116, 12.338], [-5.97, -1.478, 12.347], [-7.796, -5.069, 12.332], [-9.626, -8.654, 12.318], [-6.335, 5.489, 12.338], [-8.168, 1.9, 12.338], [-9.997, -1.69, 12.341], [-2.312, 5.704, 12.336], [-8.528, 8.865, 12.338], [-10.358, 5.275, 12.321], [-12.193, 1.689, 12.322], [-4.51, 9.079, 12.338], [0.0, 0.0, 9.839], [-2.194, 3.378, 9.839], [-4.023, -0.211, 9.839], [-5.852, -3.801, 9.839], [-7.68, -7.39, 9.839], [-4.389, 6.757, 9.839], [-6.217, 3.167, 9.839], [-8.046, -0.422, 9.839], [-9.874, -4.012, 9.839], [-6.583, 10.135, 9.839], [-8.412, 6.546, 9.839], [-10.24, 2.956, 9.839], [-12.069, -0.633, 9.839], [-2.072, 1.056, 8.489], [-4.267, 4.434, 8.489], [-6.095, 0.845, 8.489], [-7.924, -2.745, 8.489], [-9.752, -6.334, 8.489], [-6.461, 7.812, 8.489], [-8.29, 4.223, 8.489], [-10.118, 0.633, 8.489], [-11.947, -2.956, 8.489], [-3.901, -2.534, 8.489], [-5.73, -6.123, 8.489], [-12.312, 4.012, 8.489], [-4.632, 11.402, 8.489], [-1.95, -1.267, 7.1], [-4.145, 2.112, 7.1], [-5.973, -1.478, 7.1], [-7.802, -5.068, 7.1], [-9.63, -8.657, 7.1], [-6.339, 5.49, 7.1], [-8.168, 1.9, 7.1], [-9.996, -1.689, 7.1], [-2.316, 5.701, 7.1], [-8.533, 8.868, 7.1], [-10.362, 5.279, 7.1], [-12.191, 1.689, 7.1], [-4.51, 9.079, 7.1]]}}], "run_times": ["starting structure from the learned potential PET-MAD, 2 runs (78 to 141 atoms): 36 to 42 s each on 16 vCPUs (AMD EPYC).", "r²SCAN+rVV10 relaxation in our DFT code (78 atoms): 739 s on 16 vCPUs (Intel Xeon).", "r²SCAN+rVV10 single point in our DFT code, 2 runs (78 to 141 atoms): 145 to 439 s each on 60 vCPUs (AMD EPYC).", "r²SCAN+rVV10 single points on the whole and its two parts in our DFT code (78 atoms): 148 s on 16 vCPUs (AMD EPYC).", "r²SCAN+rVV10 relaxation in our DFT code (141 atoms): 939 s on 60 vCPUs (AMD EPYC).", "r²SCAN+rVV10 single points on the whole and its two parts in our DFT code (141 atoms): 370 s on 60 vCPUs (AMD EPYC)."]}